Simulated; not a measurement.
{"material": "bilayer FeGa₂S₄", "family": "van der Waals bilayers", "design": {"layer": "FeGa2S4"}, "joint": "bilayer FeGa₂S₄", "method": "Two layers in vacuum, at 0 K, with their atoms and lattice relaxed in r²SCAN+rVV10 (PAW, 500 eV, and 700 eV for the lattice). They are also pressed up to 1.2 Å closer and relaxed again, and the lower minimum is kept. Stiffnesses are those between the layers' centres of mass, with each plane of atoms free to move as a whole, and that for shear is the mean of two directions. The parted layers keep the joint's lattice. Where a crystal has two unlike gaps that alternate, only one is calculated. Band gaps are found on a k-mesh, where any spin–orbit shift is r²SCAN's, and any shift to HSE06 is interpolated from a mesh that may be coarser. Energies and forces have no spin–orbit coupling or dipole correction. No other stacking, magnetic order or charge-density wave is sought.", "check_against_measurements": {"summary": "Against the shear modes of few-layer graphene, hBN and 18 stacks of chalcogenides, measured by Raman scattering or pump and probe, the mean shear stiffness was 38% off in a change between two of them, and it met the check's bar only without Bi₂Te₃ (Zhao et al., 2014), which had been set aside beforehand. It was too low in every case, and by 26 to 62% in the tellurides, among them MnBi₂Te₄ (Bartram et al., 2022), the only magnet or ternary, and one crystal's softer direction was threefold off (Froehlicher et al., 2017). Against breathing modes the normal stiffness was too low in 17 of 20 crystals, and most of its error is from Bi₂Te₃ and MnBi₂Te₄, whose measurements others contradict. The gap was 0.15 Å wider on average than 26 bulk crystals' (Crystallography Open Database), or 0.08 Å without the four whose outermost atoms are pnictogens. The work of separation missed its bar, and at 0.19 J/m² off in a change did no better than predicting none.", "properties": {"shear stiffness": {"bar": "met", "least_change_taken_as_resolved": "40%"}, "normal stiffness": {"bar": "missed, with an error in a change of 76% on all 20 crystals, against a bar of 28%, and 104% for predicting no change", "least_change_taken_as_resolved": "80%"}, "gap between the layers": {"bar": "missed, with an error in a change of 0.33 Å, against a bar of 0.15, and 0.64 for predicting no change", "least_change_taken_as_resolved": "0.35 Å"}}, "failed": {"work of separation": "an error in a change of 0.19 J/m², against a bar of 0.10 and 0.19 for predicting no change"}}, "start": "The layers began as they lie in a library's structure of the crystal, which a learned potential had relaxed. Their gap began at 3.56 Å. Once relaxed, they were pressed 1.2 Å closer and relaxed again, which led to the same energy, within 0.002 J/m².", "spins": "The spins began parallel. The cell's moment is 8.00 μB.", "k_mesh": [17, 17], "values": {"normal_stiffness_GPa_per_nm": 46.8, "breathing_mode_per_cm": 23.7, "breathing_mode_share_of_rigid_motion": 1.0, "shear_stiffness_GPa_per_nm": 12.0, "shear_modes_per_cm": [11.8, 11.8], "gap_between_outermost_nuclei_angstrom": 3.187, "nearest_atoms": "S–S", "nearest_distance_angstrom": 3.82, "work_of_separation_J_per_m2": 0.263, "rigid_pull_angstrom_and_J_per_m2": [[-0.3585, 0.0503], [-0.1785, 0.0102], [0.0015, 0.0], [0.1815, 0.0072], [0.3615, 0.0236], [0.5415, 0.0442], [0.7215, 0.0658], [0.9015, 0.0868], [1.0815, 0.1063]], "one_layer_as_it_lies_in_the_joint": {"method": "HSE06 without spin–orbit coupling", "band_gap_eV": 1.93}, "bilayer": {"method": "HSE06 without spin–orbit coupling", "band_gap_eV": 1.85}}, "structure_before_relaxing": {"lattice_angstrom": [[3.6894, 0.0, 0.0], [-1.8447, 3.1951, 0.0], [0.0, 0.0, 37.8]], "symbols": ["Ga", "S", "S", "Fe", "S", "Ga", "S", "Ga", "S", "S", "Fe", "S", "Ga", "S"], "positions_angstrom": [[1.845, 1.065, 9.093], [0.0, 2.13, 8.071], [1.845, 1.065, 11.316], [0.0, 0.0, 12.594], [0.0, 2.13, 13.872], [0.0, 2.13, 16.096], [1.845, 1.065, 17.118], [1.845, 1.065, 21.704], [0.0, 2.13, 20.682], [1.845, 1.065, 23.928], [0.0, 0.0, 25.206], [0.0, 2.13, 26.484], [0.0, 2.13, 28.707], [1.845, 1.065, 29.729]], "layer": [0, 0, 0, 0, 0, 0, 0, 1, 1, 1, 1, 1, 1, 1]}, "structure": {"lattice_angstrom": [[3.6385, 0.0, 0.0], [-1.8192, 3.151, 0.0], [0.0, 0.0, 37.8]], "symbols": ["Ga", "S", "S", "Fe", "S", "Ga", "S", "Ga", "S", "S", "Fe", "S", "Ga", "S"], "positions_angstrom": [[1.819, 1.05, 9.31], [0.0, 2.101, 8.296], [1.819, 1.05, 11.505], [0.0, 0.0, 12.803], [0.0, 2.101, 14.099], [0.0, 2.101, 16.294], [1.819, 1.05, 17.306], [1.819, 1.05, 21.504], [0.0, 2.101, 20.493], [1.819, 1.05, 23.7], [0.0, 0.0, 24.996], [0.0, 2.101, 26.293], [0.0, 2.101, 28.488], [1.819, 1.05, 29.502]], "layer": [0, 0, 0, 0, 0, 0, 0, 1, 1, 1, 1, 1, 1, 1]}, "run_times": ["r²SCAN+rVV10 relaxation of the lattice in the DFT code, 2 runs (14 atoms): 148 to 180 s each on 16 vCPUs (AMD EPYC).", "r²SCAN+rVV10 relaxation, 3 runs (7 to 14 atoms): 30 to 54 s each on 16 vCPUs (AMD EPYC).", "r²SCAN+rVV10 single points, 90 runs (14 atoms): 15 to 303 s each on 16 vCPUs (AMD EPYC, Intel Xeon).", "r²SCAN+rVV10 band edges, 4 runs (7 to 14 atoms): 6 to 34 s each on 16 vCPUs (AMD EPYC).", "HSE06 band edges, 2 runs (7 to 14 atoms): 255 to 1,600 s each on 16 vCPUs (AMD EPYC)."]}